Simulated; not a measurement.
{"formula": "Cs2TlHg2F7", "space_group": "I4/mmm", "property": "spin–orbit splittings at the band edges", "method": {"name": "r²SCAN with spin–orbit coupling", "program": "dft", "known_error": "In our tests on 11 semiconductors with no atom heavier than tellurium, r²SCAN's split-off energies were typically 5% under the measured ones (in Carrier and Wei, arXiv:cond-mat/0403409), while its gaps are usually too narrow, and its spin splittings have had only one test against measurement (Sakano et al., arXiv:1205.3005)."}, "notes": ["The bands, and so the gap, were made self-consistent with spin–orbit coupling, with no atom moved.", "The crystal has an inversion, which with time reversal keeps every level twofold, so no band's spins are split.", "Coordinates of k are in the reciprocal axes of the conventional cell.", "The remaining notes are on the crystal's structure and ground state.", "Without spin–orbit coupling, the gap in r²SCAN of a halide of Tl or Pb is typically about 10% too narrow.", "With spin–orbit coupling a gap in r²SCAN is usually too narrow, so it needn't be nearer the real one than the gap without."], "values": {"r²SCAN_gap_without_the_coupling_eV": 2.34, "r²SCAN_gap_with_the_coupling_eV": 2.22, "valence_top_at": "zone-boundary point k = (0.5, 0.5, 0)", "conduction_bottom_at": "Γ", "valence_spin_splitting_meV": 0, "valence_spin_splitting_coefficient_α_eV_Å": 0, "conduction_spin_splitting_meV": 0, "conduction_spin_splitting_coefficient_α_eV_Å": 0}, "structure": {"cell": {"a": 4.59, "c": 23.405}, "sites": [["Cs", "4e", 0, 0, 0.182], ["Tl", "2a", 0, 0, 0], ["Hg", "4e", 0, 0, 0.404], ["F", "2b", 0, 0, 0.5], ["F", "4e", 0, 0, 0.3077], ["F", "8g", 0, 0.5, 0.091]], "relaxed_in": "r²SCAN", "starting_structure": "a calculated one from the Alexandria database"}, "ground_state": {"method": "r²SCAN", "program": "dft", "energy_above_hull_meV_per_atom": 55, "magnetic_order": "none"}, "notes_on_the_results": {"notes": ["Without the coupling, the valence edge at the zone-boundary point k = (0.5, 0.5, 0.5) has three levels within 19 meV. With it, the second pair of levels there lies 2.1 meV lower than the first, and the third 25 meV lower. The closest fit to one threefold level has a split-off energy of 13 meV. That doesn't count as a value, since unrelated levels can fit so small an energy by chance.", "Without the coupling, the conduction edge isn't a threefold level that lies clear of the other bands, so it gets no split-off energy."]}, "run_times": {"this_property": ["r²SCAN+SOC single point with band energies (12 atoms, 49 k-points, with a search for the band edges over many further k-points): 15 s on 16 vCPUs (Intel Xeon)."]}}